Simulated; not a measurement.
{"formula": "SrGa4Al2", "space_group": "Immm", "property": "Bader charges", "method": {"name": "r²SCAN, with Bader's analysis of the density", "program": "our DFT code", "known_error": "In our tests on over 100 crystals, our DFT code's and VASP's mean charges of an element differed by 0.01 e in the median, and by about 0.3 e at most, in perchlorates, where our DFT code's match a calculation with all the electrons."}, "notes": ["Sites are numbered by element in the order of the structure's list, and are given only where an element's atoms differ by 0.05 e or more.", "A Bader charge is not an oxidation state: in a salt it's usually smaller, and in an alloy it also counts how the atoms share the space.", "Our own script averages the atoms' charges, and gives any maximum of the density on a bond between two like atoms of a non-metal or metalloid to those atoms.", "Electrons between the atoms, as in an electride, count as an atom's unless the density has a maximum there."], "values": {"mean_charges_e": {"Sr": 1.32, "Ga": -0.9, "Al": 1.15}, "charges_of_unlike_sites_e": {"Ga1": -1.1, "Ga2": -0.71}, "mean_basin_volumes_Å3": {"Sr": 18.6, "Ga": 24.7, "Al": 13.9}}, "structure": {"cell": {"a": 4.279, "b": 4.294, "c": 15.809}, "sites": [["Sr", "2a", 0, 0, 0], ["Ga", "4i", 0, 0, 0.42], ["Ga", "4j", 0.5, 0, 0.1683], ["Al", "4j", 0.5, 0, 0.3256]], "relaxed_in": "r²SCAN", "starting_structure": "a calculated one from the Alexandria database"}, "ground_state": {"method": "r²SCAN", "program": "our DFT code", "energy_above_hull_meV_per_atom": 78, "magnetic_order": "none"}, "run_times": {"this_property": ["Our DFT code, r²SCAN single point with Bader charges (7 atoms, 576 k-points): 25 s on 4 vCPUs (AMD EPYC)."]}}